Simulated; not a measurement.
{"formula": "Y8SiSe3S4", "space_group": "R-3m", "property": "plasma frequency and Fermi velocity", "method": {"name": "r²SCAN", "program": "The DFT code and BoltzTraP2 26.3.1", "known_error": "In our tests on 28 metals, its plasma frequencies missed the measured ones by 13% in the median and were mostly too high, most of all in the magnets Fe and FeSn, at 1.7 and 2.6 times the measured."}, "notes": ["BoltzTraP2 interpolated the bands from 1156 irreducible k-points. The sums over the Fermi surface are at 300 K, without spin–orbit coupling. The plasma frequency is Drude's, unscreened. All electrons are taken to have one mean free path λ, which isn't calculated. Correlations that make electrons heavier are left out."], "structure": {"cell": {"a": 8.013, "c": 19.603}, "sites": [["Y", "6c", 0, 0, 0.2426], ["Y", "18h", 0.1602, 0.8398, 0.0861], ["Si", "3a", 0, 0, 0], ["Se", "9e", 0.5, 0, 0], ["S", "3b", 0, 0, 0.5], ["S", "9d", 0.5, 0, 0.5]], "relaxed_in": "r²SCAN", "starting_structure": "a calculated one from the Alexandria database"}, "values": {"plasma_frequency_eV": 3.69, "rms_fermi_velocity_1e5_m_per_s": 5.78, "resistivity_times_mean_free_path_1e-16_ohm_m2": 22.6, "lowest_plasma_frequency_eV": 3.44, "highest_plasma_frequency_eV": 3.8, "resistivity_times_mean_free_path_along_best_axis_1e-16_ohm_m2": 21.2, "resistivity_times_mean_free_path_along_worst_axis_1e-16_ohm_m2": 25.8}, "ground_state": {"method": "r²SCAN", "program": "dft", "energy_above_hull_meV_per_atom": 11, "magnetic_order": "none"}, "notes_on_the_results": {"notes": ["The plasma frequency is 3.80 eV in the ab plane and 3.44 along c, with a root mean square of 3.69. On their own k-mesh, these sums have 0.35 states per eV and atom at the Fermi level.", "The resistivity times λ is 21.2 × 10⁻¹⁶ Ω m² in the ab plane and 25.8 along c, with a harmonic mean of 22.6."]}, "run_times": {"this_property": ["r²SCAN single point with band energies, 9 runs (16 atoms, 5×5×5 k-mesh): from 6 s (bands at 32 k-points) to 75 s (bands at 1,156 k-points) on 16 vCPUs (AMD EPYC), summing to 4.2 min.", "BoltzTraP2, band interpolation and Boltzmann transport, 5 runs (16 atoms, 6 bands): from 3 s (32 irreducible k-points) to 9 s (1,156 irreducible k-points) on 4 vCPUs (Intel Xeon), summing to 25 s.", "Together these used 69 vCPU-minutes."]}}